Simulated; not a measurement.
{"formula": "SmScSi", "space_group": "I4/mmm", "property": "magnetic ground state among collinear orders", "method": {"name": "r²SCAN", "program": "our DFT code", "known_error": "On metals with no moment on V to Ni or in an f shell in our tests, it told rightly whether a magnet has a net moment or is an antiferromagnet in 4 of 7, gave moments to 7 of 18 that have no magnetic order, and made weak magnets' moments several times too large. Its competing phases and elements may have used one too. Put on one zero, their energies agreed within 0.13 meV per atom in nine of ten, but about one magnetic run in fifty ended in another state."}, "notes": ["The moments are spins alone, and a site's is that within a sphere whose radius is about 0.4 of its atom's shortest bond.", "The polarisation is averaged over about 0.1 eV.", "Sm is calculated as trivalent, with its 4f electrons held in the core, so their moment and levels are left out. Its PAW file is pslibrary's, regenerated with an added f projector that was set by agreement with VASP.", "r²SCAN can give a metal moments that are too large, or that the real one lacks, and can choose the wrong order."], "caution": "Some of these results are doubtful; see the notes after them.", "values": {"magnetic_order_without_4f_moments": "ferromagnetic", "kind_of_order_is_decided_in_this_method": true, "net_moment_without_4f_moments_μB_per_formula_unit": 0.96, "magnetisation_without_4f_moments_T": 0.16, "site_moments_without_4f_moments_μB": {"Sm": 0.24, "Sc": 0.23, "Si": -0.05}, "spin_polarisation_at_fermi_level_percent_without_4f_moments": 42, "list_of_orders": [{"order": "parallel spins", "energy_meV_per_magnetic_atom": 0}, {"order": "spins opposed in all of the Sm–Sm pairs at 5.58 Å (no moment on Sc)", "energy_meV_per_magnetic_atom": 14.1}, {"order": "no moments", "energy_meV_per_magnetic_atom": 40}]}, "structure": {"cell": {"a": 4.26, "c": 15.724}, "sites": [["Sm", "4e", 0, 0, 0.1776], ["Sc", "4c", 0, 0.5, 0], ["Si", "4e", 0, 0, 0.3765]], "relaxed_in": "r²SCAN", "starting_structure": "a measured one from the Crystallography Open Database"}, "measured": ["The measured magnetic order is ferromagnetic (quoted by Gupta and Suresh, arXiv:1408.3238, 2014). The calculation holds the 4f electrons of Sm in the core, and so leaves out their moments.", "A real order can be non-collinear, or repeat over a longer distance than any of the few arrangements that are calculated."], "ground_state": {"method": "r²SCAN", "program": "our DFT code", "energy_above_hull_meV_per_atom": 0}, "notes_on_the_results": {"notes": ["By their coarse meshes of k-points, the list's energies can be several meV off.", "This is the lowest state found from 11 collinear starts. The list's distances and energies, per Sm or Sc atom, are from rougher runs with fewer k-points, on the structure relaxed from parallel spins. With the two compared states relaxed and with the full k-points, the best other state lies 13.4 meV per Sm or Sc atom higher."]}}